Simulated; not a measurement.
{"formula": "La3Au3Zn8", "space_group": "Immm", "property": "Bader charges", "method": {"name": "r²SCAN, with Bader's analysis of the density", "program": "our DFT code", "known_error": "In our tests on over 100 crystals, our DFT code's and VASP's mean charges of an element differed by 0.01 e in the median, and by about 0.3 e at most, in perchlorates, where our DFT code's match a calculation with all the electrons."}, "notes": ["Sites are numbered by element in the order of the structure's list, and are given only where an element's atoms differ by 0.05 e or more.", "A Bader charge is not an oxidation state: in a salt it's usually smaller, and in an alloy it also counts how the atoms share the space.", "Our own script averages the atoms' charges, and gives any maximum of the density on a bond between two like atoms of a non-metal or metalloid to those atoms.", "Electrons between the atoms, as in an electride, count as an atom's unless the density has a maximum there.", "The values leave out spin–orbit coupling."], "structure": {"cell": {"a": 4.471, "b": 9.252, "c": 13.331}, "sites": [["La", "2a", 0, 0, 0], ["La", "4i", 0, 0, 0.3116], ["Au", "2d", 0.5, 0, 0.5], ["Au", "4h", 0, 0.2334, 0.5], ["Zn", "8l", 0, 0.2791, 0.1316], ["Zn", "8l", 0, 0.3606, 0.3243]], "relaxed_in": "r²SCAN", "starting_structure": "a calculated one from the Alexandria database"}, "values": {"mean_charges_e": {"La": 1.46, "Au": -0.92, "Zn": -0.2}, "charges_of_unlike_sites_e": {"Au1": -0.86, "Au2": -0.95, "Zn1": -0.13, "Zn2": -0.28}, "mean_basin_volumes_Å3": {"La": 22.2, "Au": 23.9, "Zn": 17.2}}, "ground_state": {"method": "r²SCAN", "program": "our DFT code", "energy_above_hull_meV_per_atom": 50, "magnetic_order": "none"}, "notes_on_the_results": {"notes": ["The remaining notes are on the crystal's structure and ground state.", "Another structure of this formula, one from Alexandria in space group C2/m, lies 36 meV per atom below the crystal."]}, "run_times": {"this_property": ["Our DFT code, r²SCAN single point with Bader charges (14 atoms, 324 k-points): 31 s on 16 vCPUs (Intel Xeon)."]}}